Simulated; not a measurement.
{"formula": "NbSbF10", "space_group": "P-1", "property": "electric field gradients and quadrupole couplings", "method": {"name": "r²SCAN+rVV10", "program": "dft", "known_error": "In our tests on 74 crystals, 83 quadrupole couplings of various elements lay typically 10% from the measured ones, and within 25% four times in five, though small ones can be far off."}, "notes": ["The gradients are for atoms at rest. Vzz is the tensor's principal value of largest size. A coupling is the size of eQVzz/h, for the isotope's tabulated quadrupole moment Q (Stone, IAEA, INDC(NDS)-0833, 2021). A site's number counts its element's sites in the structure's order.", "Spin–orbit coupling is left out, which can move the gradients at and beside Sb. In our tests it moved some heavy elements' by next to nothing, and Bi's in Bi₂Se₃ by over half.", "The remaining notes are on the crystal's structure and ground state.", "The gap of a halide in r²SCAN+rVV10 is typically 25 to 35% too narrow, by our tests."], "structure": {"cell": {"a": 5.589, "b": 7.256, "c": 8.991, "alpha": 86.33, "beta": 72.12, "gamma": 79.11}, "sites": [["Nb", "2i", 0.1731, 0.3646, 0.214], ["Sb", "2i", 0.4783, 0.2284, 0.677], ["F", "2i", 0.0119, 0.7876, 0.836], ["F", "2i", 0.0793, 0.3328, 0.4275], ["F", "2i", 0.1771, 0.4327, 0.7154], ["F", "2i", 0.2151, 0.5313, 0.0467], ["F", "2i", 0.2789, 0.0658, 0.6456], ["F", "2i", 0.2236, 0.9483, 0.3469], ["F", "2i", 0.3452, 0.5767, 0.285], ["F", "2i", 0.3769, 0.1927, 0.8939], ["F", "2i", 0.4325, 0.6942, 0.531], ["F", "2i", 0.49, 0.2213, 0.165]], "relaxed_in": "r²SCAN+rVV10", "starting_structure": "a measured one from the Crystallography Open Database"}, "values": {"sites": {"Nb": {"Vzz_1e21_V_per_m2": -13.4, "asymmetry": 0.46, "isotope": "93Nb", "quadrupole_coupling_size_MHz": 104, "highest_NQR_line_MHz": 17.0}, "Sb": {"Vzz_1e21_V_per_m2": -9.38, "asymmetry": 0.73, "Vzz_axis": "towards a neighbouring F", "isotope": "121Sb", "quadrupole_coupling_size_MHz": 123, "highest_NQR_line_MHz": 34.1}, "F1": {"Vzz_1e21_V_per_m2": 4.12, "asymmetry": 0.43}, "F2": {"Vzz_1e21_V_per_m2": 6.25, "asymmetry": 0.36}, "F3": {"Vzz_1e21_V_per_m2": 16.7, "asymmetry": 0.16}, "F4": {"Vzz_1e21_V_per_m2": 6.18, "asymmetry": 0.4}, "F5": {"Vzz_1e21_V_per_m2": 17.1, "asymmetry": 0.05}, "F6": {"Vzz_1e21_V_per_m2": 16.8, "asymmetry": 0.06}, "F7": {"Vzz_1e21_V_per_m2": 16.9, "asymmetry": 0.17}, "F8": {"Vzz_1e21_V_per_m2": 17.3, "asymmetry": 0.02}, "F9": {"Vzz_1e21_V_per_m2": 18.0, "asymmetry": 0.03}, "F10": {"Vzz_1e21_V_per_m2": 4.14, "asymmetry": 0.35}}}, "ground_state": {"method": "r²SCAN+rVV10", "program": "dft", "energy_above_hull_meV_per_atom": 0, "magnetic_order": "none"}, "notes_on_the_results": {"notes": ["By Löwdin's projections, Sb's p orbital along the axis of Vzz holds 0.48 electrons, and the two across it 0.48 each on average. These counts move charge from anions to cations, so they compare only between sites with like neighbours, and to about 0.03 electron. So small an imbalance says little about the gradient.", "The remaining notes are on the crystal's structure and ground state.", "Its volume ends 10% smaller and its cell's c ends 6% shorter than in the measured structure from which it began. The calculation leaves out thermal and zero-point expansion."]}, "run_times": {"this_property": ["r²SCAN+rVV10 single point with electric field gradients (24 atoms, 120 k-points): 25 s on 16 vCPUs (AMD EPYC).", "r²SCAN+rVV10 single point (24 atoms, 120 k-points): 24 s on 16 vCPUs (AMD EPYC).", "Together these used 13 vCPU-minutes."]}}